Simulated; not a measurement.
{"formula": "CsNaPH", "space_group": "P3m1", "property": "spin–orbit splittings at the band edges", "method": {"name": "r²SCAN with spin–orbit coupling", "program": "dft", "known_error": "In our tests on 11 semiconductors with no atom heavier than tellurium, r²SCAN's split-off energies were typically 5% under the measured ones (in Carrier and Wei, arXiv:cond-mat/0403409), while its gaps are usually too narrow, and its spin splittings have had only one test against measurement (Sakano et al., arXiv:1205.3005)."}, "notes": ["The bands, and so the gap, were made self-consistent with spin–orbit coupling, with no atom moved.", "The remaining notes are on the crystal's structure and ground state.", "The gap in r²SCAN+rVV10 is typically 20 to 30% too narrow, by our tests."], "structure": {"cell": {"a": 5.08, "c": 4.791}, "sites": [["Cs", "1a", 0, 0, 0], ["Na", "1b", "1/3", "2/3", 0.4931], ["P", "1c", "2/3", "1/3", 0.4958], ["H", "1c", "2/3", "1/3", 0.7965]], "relaxed_in": "r²SCAN+rVV10", "starting_structure": "a guess, made by putting other elements into another crystal's structure, and relaxing or resizing it with learned potentials"}, "values": {"r²SCAN_gap_without_the_coupling_eV": 1.59, "r²SCAN_gap_with_the_coupling_eV": 1.58, "valence_top_at": "A", "conduction_bottom_at": "Γ", "valence_spin_splitting_meV": 0, "valence_spin_splitting_coefficient_α_eV_Å": "under 0.05", "conduction_spin_splitting_meV": 0, "conduction_spin_splitting_coefficient_α_eV_Å": "under 0.05"}, "ground_state": {"method": "r²SCAN+rVV10", "program": "dft", "energy_above_hull_meV_per_atom": 0, "magnetic_order": "none"}, "notes_on_the_results": {"notes": ["Without the coupling, neither edge is a threefold level that lies clear of the other bands, so no split-off energy is given.", "Spins at the valence edge: the band's two branches lie within 1 meV of each other. Near A they have no splitting that is linear in k, or one with a coefficient under 0.05 eV Å. The fit gives about 0.007, which is too small to be resolved here.", "Spins at the conduction edge: the band's two branches lie within 1 meV of each other. Near Γ they have no splitting that is linear in k, or one with a coefficient under 0.05 eV Å. The fit gives about 0.039, which is too small to be resolved here."]}, "run_times": {"this_property": ["r²SCAN single point, 2 runs (4 atoms): 8 s (5×5×5 k-mesh) and 15 s (486 k-points) on 4 vCPUs (Intel Xeon).", "r²SCAN single point with band energies, 2 runs (4 atoms, 5×5×5 k-mesh): 7 s (bands at 93 k-points) and 7 s (bands at 17 k-points) on 4 vCPUs (Intel Xeon).", "r²SCAN+SOC single point with band energies (4 atoms, 5×5×5 k-mesh, with a search for the band edges over many further k-points): 6 s on 16 vCPUs (AMD EPYC).", "Together these used 4.1 vCPU-minutes."]}}